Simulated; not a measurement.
{"formula": "Hf3SiO8", "space_group": "I-42m", "property": "doping limits", "method": {"name": "r²SCAN supercells of the charged native defects, at one k-point, corrected for their size, and set against HSE06's band edges", "program": "VASP 6.6.1, with our DFT code for the band edges and the permittivity, and pydefect 0.10.1 for the correction", "known_error": "Where two crystals' limits differed by 0.75 eV or more, the one with the lower value had reached the higher measured carrier density in 26 of 26 p-type pairs, mostly against three oxides, and 36 of 47 n-type ones, and in wide gaps the limits can be too hopeful by 0.7 eV or more."}, "notes": ["The limits are from vacancies of Hf, Si and O; the vacancy of a whole SiO₄ ion; interstitial Hf, Si and O; the antisites O on Hf, O on Si, Hf on O and Si on O. Net charges are in brackets, with any spin. With its electrons paired, each is taken at its usual charges, or, if it has none, at growing charges of both signs, up to one that is too great for it, and beyond 4 only as far as its ions' full charges lead. Unpaired electrons are tried where one of those states has a level for them. A listed state needn't be the defect's stable one anywhere in the gap, and at a high charge may include carriers that the host traps beside it. No molecular ion was calculated as an interstitial. The supercell has 96 atoms, and its images lie 9.9 Å apart. There, at one mean-value k-point, away from Γ, VASP relaxed 121 defect structures with PBEsol, and then, with r²SCAN, each defect's best at each charge that it held. A relaxation stops, often at its first step in the second functional, once it is predicted to gain under 4 meV more in the first or 8 meV in the second, and that gain is counted. One that runs out of steps may have up to 50 meV left. The size correction (after Kumagai and Oba) uses a static permittivity of 15 to 22 by axis.", "A limit is the Fermi level at which the first of these native defects costs nothing, and says nothing of whether a dopant dissolves or is shallow.", "The remaining notes are on the crystal's structure and ground state.", "The gap in r²SCAN is typically 20 to 30% too narrow, by our tests."], "structure": {"cell": {"a": 4.934, "c": 10.405}, "sites": [["Hf", "2a", 0, 0, 0], ["Hf", "4d", 0, 0.5, 0.25], ["Si", "2b", 0, 0, 0.5], ["O", "8i", 0.19, 0.19, 0.1614], ["O", "8i", 0.2026, 0.2026, 0.4162]], "relaxed_in": "r²SCAN", "starting_structure": "an ordered model of a disordered alloy, made by putting other elements into a structure from the Materials Project or the Crystallography Open Database and relaxing it with the learned potential PET-OMat"}, "values": {"host_band_gap_eV": 6.32, "p_type_limit_above_valence_band_eV": 1.55, "n_type_limit_below_conduction_band_eV": 1.04, "growth_for_these_limits": "the best for each doping"}, "ground_state": {"method": "r²SCAN", "program": "our DFT code", "energy_above_hull_meV_per_atom": 58, "magnetic_order": "none"}, "notes_on_the_results": {"notes": ["Aligned by the mean electrostatic potential, HSE06's valence-band top lies 0.74 eV below r²SCAN's, and its conduction-band bottom 0.46 eV above r²SCAN's, whose gap is 5.11 eV with the supercell's settings. These values leave out spin–orbit coupling, which hardly changes the ground state's gap. HSE06 can make a gap this wide too narrow, and both limits too hopeful. In our tests the limits were up to 0.7 eV too hopeful in main-group oxides and nitrides, and the gaps fell shortest in salts, while those of titanates and a tantalate were about right. The chemical potentials are bounded by the crystal's competing phases, calculated in our DFT code with r²SCAN at 0 K, and by O₂ at 1000 K and 1 bar, with free energies from CODATA and the NIST-JANAF tables. Any lower form of its own formula is ignored. These energies put the crystal 58 meV per atom above its competing phases of other formulas, so it is taken as level with them, which narrows the chemical potentials' range or fixes them. No growth is in equilibrium with so unstable a crystal. Its own atoms' chemical potentials are on average 0.06 eV higher than those that are used, and one element's may be many times that, which could shift a limit either way.", "p-type limit: 1.55 eV, counted from the valence-band top into the gap. With the Fermi level there, the SiO₄ vacancy (4+) costs nothing. This is with chemical potentials, counted from the elements at 0 K, of −9.21 eV for Hf, −7.10 eV for Si and −1.10 eV for O, in equilibrium with O₂ gas at 1000 K and 1 bar, solid HfO₂ from the Materials Project and solid HfSiO₄ from the Materials Project.", "In that growth, with the Fermi level at the valence-band top, the formation energies, in the order in which the donors would pin it, are −6.19 eV for the SiO₄ vacancy (4+), −2.71 eV for the O vacancy (2+), −3.61 eV for interstitial Si (4+), −5.19 eV for Si on O (6+), −4.00 eV for Hf on O (6+), −1.98 eV for interstitial Hf (4+), −1.47 eV for the SiO₄ vacancy (3+, spin 1/2), −2.15 eV for Si on O (5+, spin 1/2), −1.15 eV for Hf on O (5+, spin 1/2), 0.71 eV for Si on O (4+), 2.34 eV for Hf on O (4+), 2.01 eV for interstitial Si (3+, spin 1/2), 2.46 eV for interstitial Hf (3+, spin 1/2), 4.98 eV for O on Si (3+, spin 1/2), 5.27 eV for Si on O (3+, spin 1/2), 5.44 eV for Hf on O (3+, spin 1/2), 1.85 eV for the O vacancy (+, spin 1/2), 8.49 eV for O on Hf (4+), 4.28 eV for O on Si (2+, spin 1), 7.61 eV for O on Hf (3+, spin 3/2), 7.51 eV for Si on O (2+), 9.03 eV for Hf on O (2+), 9.34 eV for O on Hf (2+, spin 1), 5.94 eV for O on Si (+, spin 1/2), 9.99 eV for O on Hf (+, spin 1/2), 12.38 eV for Si on O (+, spin 1/2) and 13.73 eV for Hf on O (+, spin 1/2). Where a defect costs more at a greater charge, by these energies it never takes that charge with the Fermi level in the gap. Around the SiO₄ vacancy (4+), its 12 nearest Hf (at first 3.49 to 3.59 Å away) move about 0.1 Å outwards, counted from where the ion's middle was.", "n-type limit: 1.04 eV, counted from the conduction-band bottom into the gap. With the Fermi level there, the Si vacancy (4−) costs nothing. This is with chemical potentials, counted from the elements at 0 K, of −2.10 eV for Hf, 0.00 eV for Si and −4.65 eV for O, in equilibrium with elemental Si, solid HfO₂ from the Materials Project and solid HfSiO₄ from the Materials Project.", "In that growth, with the Fermi level at the conduction-band bottom, the formation energies, in the order in which the acceptors would pin it, are −4.18 eV for the Si vacancy (4−), −4.03 eV for the Hf vacancy (4−), −5.09 eV for O on Si (6−), −4.45 eV for O on Hf (6−), −1.24 eV for interstitial O (3−, spin 1/2), −0.77 eV for interstitial O (2−), −0.52 eV for O on Si (5−, spin 1/2), −0.40 eV for O on Hf (5−, spin 1/2), 0.10 eV for Si on O (5−, spin 1/2), 0.18 eV for Si on O (4−), 0.57 eV for the Si vacancy (3−, spin 1/2), 0.78 eV for the Hf vacancy (3−, spin 1/2), 0.86 eV for Si on O (3−, spin 1/2), 2.06 eV for O on Si (4−), 2.46 eV for O on Hf (4−), 2.18 eV for Si on O (2−), 5.65 eV for Hf on O (5−, spin 1/2), 6.26 eV for Hf on O (4−, spin 1), 5.76 eV for O on Si (3−, spin 1/2), 6.07 eV for Hf on O (3−, spin 1/2), 6.15 eV for O on Hf (3−, spin 1/2), 6.51 eV for Hf on O (2−), 3.89 eV for interstitial O (−, spin 1/2), 9.17 eV for O on Si (2−), 4.60 eV for Si on O (−, spin 1/2), 9.94 eV for O on Hf (2−), 7.23 eV for Hf on O (−, spin 1/2), 13.36 eV for O on Si (−, spin 1/2) and 14.40 eV for O on Hf (−, spin 1/2). Where a defect costs more at a greater charge, by these energies it never takes that charge with the Fermi level in the gap. Around the Si vacancy (4−), its 4 nearest O (at first 1.66 Å away) move about 0.35 Å outwards.", "The O vacancy (3+), O on Hf (5+) and O on Si (4+) are left out, since each doesn't hold that charge here, and takes electrons from the valence band or from distant atoms. Whether a defect holds a charge was tested only in PBEsol or r²SCAN, so a state that is left out might be held with the Fermi level between r²SCAN's band edge and HSE06's. One of the runs for O on Hf (6−) gave no usable energy, so a cheaper form may have been missed. A hole or an electron in a wide orbital that is made of a band's own states is taken to move with that band's edge from r²SCAN to HSE06. The formation energies above include that change, which is 0.46 eV for interstitial Si (3+, spin 1/2), 0.74 eV for O on Hf (2+, spin 1), 1.49 eV for O on Hf (4+), 0.74 eV for O on Hf (+, spin 1/2), 0.74 eV for O on Hf (3+, spin 3/2), 0.74 eV for O on Si (3+, spin 1/2) and 0.46 eV for Hf on O (4−, spin 1)."]}, "run_times": {"this_property": ["Our DFT code, HSE06 single point with band energies (12 atoms, 75 k-points, bands at 5 k-points): 48 s on 16 vCPUs (AMD EPYC).", "Our DFT code, r²SCAN single point with band energies (12 atoms, 147 k-points, bands at 4 k-points): 10 s on 4 vCPUs (AMD EPYC).", "Our DFT code, r²SCAN DFPT Γ-point phonons, permittivity and Born charges with their ground state (12 atoms, 75 k-points, further k-points of its own for the field's response): 17 s on 16 vCPUs (AMD EPYC).", "pydefect, finite-size charge corrections, 183 runs: 2 to 3 s each on 4 vCPUs, summing to 6.6 min.", "Its runs, timed or not, include those on the perfect crystal, and any on an element, but not those behind its hull of competing phases."]}}